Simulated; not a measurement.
{"formula": "CdAl4Sb4S", "space_group": "R3m", "property": "vacancy", "of": {"defect": "S vacancy", "charge": 0}, "method": {"name": "r²SCAN+rVV10 supercell, relaxed in a fixed cell", "program": "dft", "known_error": "In 25 pure metals the vacancy's energy was 0.3 eV from the measured one on average and up to 1.1 eV off, and five vacancies other than O's in compounds with a gap were 0.2 to 1.1 eV too low; no alloy or metallic compound was checked, and of magnetic compounds only two oxides, whose O vacancies were 0.3 and 0.9 eV too high."}, "notes": ["It is in a supercell of 70 atoms that repeats every 11.4 Å.", "In the compound the chemical potential of S is at most its element's, and wherever it is lower, the vacancy costs less by as much.", "Only the neutral defect was calculated, though in a crystal with a gap a charged one may cost less.", "The values leave out spin–orbit coupling.", "The remaining notes are on the crystal's structure and ground state.", "Without spin–orbit coupling, a narrow gap in r²SCAN+rVV10 of a compound of Sb, Te, Hg or Tl can be too wide as well as too narrow.", "With spin–orbit coupling a gap in r²SCAN+rVV10 is usually too narrow, so it needn't be nearer the real one than the gap without."], "values": {"formation_energy_with_its_atom_put_in_its_element_eV": 3.45, "the_same_with_no_atom_moved_eV": 4.03, "element_as": "orthorhombic S₈ (space group Fddd)", "change_of_net_moment_muB": 0.0}, "structure": {"cell": {"a": 4.325, "c": 52.529}, "sites": [["Cd", "3a", 0, 0, 0], ["Al", "3a", 0, 0, 0.1961], ["Al", "3a", 0, 0, 0.3936], ["Al", "3a", 0, 0, 0.5973], ["Al", "3a", 0, 0, 0.7948], ["Sb", "3a", 0, 0, 0.1452], ["Sb", "3a", 0, 0, 0.5465], ["Sb", "3a", 0, 0, 0.744], ["Sb", "3a", 0, 0, 0.9475], ["S", "3a", 0, 0, 0.3504]], "relaxed_in": "r²SCAN+rVV10", "starting_structure": "a calculated one, made by putting other elements into a structure from the Materials Project or the Crystallography Open Database and relaxing it with the learned potential PET-OMat"}, "ground_state": {"method": "r²SCAN+rVV10", "program": "dft", "energy_above_hull_meV_per_atom": 16, "magnetic_order": "none"}, "notes_on_the_results": {"notes": ["Relaxing moves the nearest atoms: 1 Al by 0.38 Å inwards; 3 Cd by between 0.87 Å inwards and 0.45 Å outwards. The only distance that shortens by 0.4 Å or more, to under 3.6 Å, is Al–Cd, from 4.03 to 2.82 Å.", "The crystal's gap in r²SCAN+rVV10 is 0.99 eV, and the vacancy leaves no level deep in it, and no free electrons or holes. Its filled levels lie in the valence band or near it, so any electrons that it frees lie that low, which doesn't rule out a deep donor.", "A learned potential (PET-OMat) gave DFT its first guess. It also pushed the atoms around this vacancy to look for other minima, and the lowest that it reached in that way led DFT to a higher form. From the undistorted crystal, DFT reached the same energy. Also relaxed: the same site from a pushed guess, 0.03 eV higher (its largest move is Cd's 0.67 Å and its shortest new contact is Al–Cd at 3.09 Å)."]}, "run_times": {"this_property": ["The learned potential PET-OMat, relaxations of a supercell with a vacancy (69 atoms, 1 defect position): 27 s on 16 vCPUs (AMD EPYC).", "r²SCAN+rVV10 relaxation in a fixed cell, 4 runs (8 k-points): from 57 s (69 atoms, 5 steps) to 2.5 min (69 atoms, 19 steps) on 16 vCPUs (AMD EPYC), summing to 6.7 min.", "r²SCAN+rVV10 single point, 10 runs: from 14 s (10 atoms, 168 k-points) to 76 s (69 atoms, 24 k-points) on 16 vCPUs (AMD EPYC), summing to 9.7 min.", "r²SCAN+rVV10 single point (10 atoms, 56 k-points): 19 s on 4 vCPUs (AMD EPYC).", "Together these used 4.5 vCPU-hours.", "Its runs, timed or not, include those on the perfect crystal, but not any shared ones behind its element's energy."]}}